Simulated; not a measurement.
{"formula": "C26H24Cl6N2O2Pt", "space_group": "P-1", "property": "orbital make-up of the electronic states", "method": {"name": "r²SCAN+rVV10, with Löwdin's projections of the states", "program": "our DFT code", "known_error": "In our tests on 61 crystals, our DFT code and VASP agreed within 0.05 eV on a centre and 1 point on a share nine times in ten, but another choice of orbitals often changes a share by 10 to 60% of itself, and typically moves a centre by 0.1 eV, or by 0.3 for an early metal's d and 0.7 for a metal's p."}, "notes": ["Our DFT code projects the states on free atoms' orbitals, made orthogonal by Löwdin's method, and our own script averages over energy, so counts and shares are approximate.", "A shell's centre is the mean energy of the middle 80% of its filled states, over all its element's atoms, and its marks are the means around their 10% and 90% points. Its count includes its share of the bonds, so a formally empty shell has one too.", "Energies are from the valence-band top, and states are counted down to −12 eV. A shell may have gaps between its marks, so its centre is a mean and needn't be a level. Weight in a distant band can pull a mark far out, and the centre too.", "The shares of the highest filled and the lowest empty state are means over any states that are degenerate with them. Those within 0.3 eV can differ, since a flatter band nearby can outweigh that state.", "The rest of the states lies in shells that aren't named, such as most elements' outer s, or in no orbital, as between the atoms. Most metals' empty p shells aren't projected on, so their neighbours' counts and shares take in part of that weight.", "These states are calculated without spin–orbit coupling, which would split Pt 5d.", "The remaining notes are on the crystal's structure and ground state.", "In a crystal of molecules, the gap in r²SCAN+rVV10 was typically 35 to 45% narrower than by G₀W₀ in our tests."], "caution": "Some of these results are doubtful; see the notes after them.", "values": {"filled_shells": {"N 2p": {"electrons_per_atom": 3.5, "centre_eV": -7.0, "lower_mark_eV": -11.4, "upper_mark_eV": -2.7}, "H 1s": {"electrons_per_atom": 0.6, "centre_eV": -6.11, "lower_mark_eV": -10.0, "upper_mark_eV": -3.2}, "Pt 5d": {"electrons_per_atom": 8.0, "centre_eV": -3.48, "lower_mark_eV": -5.0, "upper_mark_eV": -0.5}, "C 2p": {"electrons_per_atom": 2.8, "centre_eV": -4.95, "lower_mark_eV": -9.8, "upper_mark_eV": -1.2}, "O 2p": {"electrons_per_atom": 5.0, "centre_eV": -4.34, "lower_mark_eV": -7.7, "upper_mark_eV": -1.9}, "Cl 3p": {"electrons_per_atom": 5.4, "centre_eV": -1.85, "lower_mark_eV": -4.6, "upper_mark_eV": -0.6}}, "shares_within_0.3_eV_of_the_valence_band_top_percent": {"C 2p": 87, "Cl 3p": 10, "Pt 5d": 2, "the rest": 1}, "shares_within_0.3_eV_of_the_conduction_band_bottom_percent": {"Cl 3p": 50, "Pt 5d": 36, "C 2p": 7, "N 2p": 1, "the rest": 5}, "shares_of_the_highest_filled_state_percent": {"C 2p": 89, "Cl 3p": 9, "Pt 5d": 1, "the rest": 1}, "shares_of_the_lowest_empty_state_percent": {"Cl 3p": 49, "Pt 5d": 37, "C 2p": 6, "N 2p": 1, "H 1s": 1, "the rest": 6}}, "structure": {"cell": {"a": 7.064, "b": 9.326, "c": 10.74, "alpha": 77.29, "beta": 73.89, "gamma": 79.16}, "sites": [["N", "2i", 0.3544, 0.5149, 0.2707], ["H", "2i", 0.1087, 0.2699, 0.6836], ["H", "2i", 0.1282, 0.4781, 0.7838], ["H", "2i", 0.1414, 0.1697, 0.4829], ["H", "2i", 0.1848, 0.7326, 0.7631], ["H", "2i", 0.2487, 0.1937, 0.2371], ["H", "2i", 0.2859, 0.9655, 0.6273], ["H", "2i", 0.3919, 0.4228, 0.1062], ["H", "2i", 0.3349, 0.2608, 0.9409], ["H", "2i", 0.4153, 0.6055, 0.2071], ["H", "2i", 0.4132, 0.9853, 0.3824], ["H", "2i", 0.4273, 0.7781, 0.2778], ["H", "2i", 0.4606, 0.7967, 0.0281], ["Pt", "1a", 0, 0, 0], ["C", "2i", 0.1634, 0.3703, 0.6228], ["C", "2i", 0.1745, 0.4854, 0.6777], ["C", "2i", 0.2048, 0.2667, 0.4218], ["C", "2i", 0.2218, 0.3802, 0.4831], ["C", "2i", 0.2379, 0.7412, 0.6571], ["C", "2i", 0.2415, 0.6193, 0.599], ["C", "2i", 0.2635, 0.2792, 0.2864], ["C", "2i", 0.2968, 0.5095, 0.4031], ["C", "2i", 0.2954, 0.8722, 0.5801], ["C", "2i", 0.3069, 0.6325, 0.4595], ["C", "2i", 0.3406, 0.4061, 0.2125], ["C", "2i", 0.3646, 0.8835, 0.4433], ["C", "2i", 0.3723, 0.7653, 0.3836], ["O", "2i", 0.4607, 0.2924, 0.9364], ["Cl", "2i", 0.0093, 0.7443, 0.0186], ["Cl", "2i", 0.1076, 0.9578, 0.1931], ["Cl", "2i", 0.3314, 0.9826, 0.8797]], "relaxed_in": "r²SCAN+rVV10", "starting_structure": "a measured one from the Crystallography Open Database"}, "ground_state": {"method": "r²SCAN+rVV10", "program": "our DFT code", "energy_above_hull_meV_per_atom": 146, "magnetic_order": "none"}, "notes_on_the_results": {"notes": ["What a shell has below the lowest energy that is counted, as in the 2s bands of N, O and F, is left out, so its count can be short. That limit may run through a band here, so the marks and centres of N 2p and H 1s may depend on it."]}, "run_times": {"this_property": ["Our DFT code, r²SCAN+rVV10 single point with density of states (61 atoms, 36 k-points, 324-point k-mesh for the density of states): 1.9 min on 16 vCPUs (AMD EPYC)."]}}